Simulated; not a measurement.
{"formula": "Rb3CrF7", "space_group": "P4/mbm", "property": "surface energy and band edges", "of": {"face": "(1 1 0)", "termination": "half a plane of Rb2F2, with Rb at 0.67 Å beneath it as cut"}, "method": {"name": "r²SCAN+U (U = 1 eV on Cr) on a slab, with HSE06 for the band edges that are marked so", "program": "dft", "known_error": "Magnets with a gap are untested, and on ten faces of other crystals ionisation energies were on average 0.8 eV too low in r²SCAN and 0.4 eV off in HSE06, and up to 1.7 and 1.1 too low. No slab in those tests had a U."}, "notes": ["The slab was started in the crystal's magnetic order, and no other was tried at the face.", "The band edges are the crystal's own, and leave out the face's states in the gap.", "The moments are sizes, for each element's outermost atoms, however deep those lie. Each is within a sphere whose radius is about 0.4 of its atom's shortest bond, so a change in that bond at the face changes the value by that alone.", "The cut leaves half of one plane on each side, and a face that ends in a whole plane can have very different values.", "The cut breaks 18.1 Rb–F (2.78 to 3.01 Å) bonds per nm², for the two new faces together.", "In the slab's middle, the orbitals that have a U started from the crystal's own filling. Near its faces they went on from a thinner slab's, which had started from that too. The free atoms were slightly shaken. The outer ions' other fillings weren't searched, and one may lie lower.", "The slab is bare and stoichiometric. A learned potential (PET-OMat) chose its cut and starting positions, from which r²SCAN+U relaxed it, with its middle held. A reconstruction may have been missed.", "The remaining notes are on the crystal's structure and ground state.", "In our tests on five chlorides and bromides, the gap in r²SCAN with a U was up to 1.5 eV too narrow. We have tested no fluoride, whose gap may be several eV too narrow.", "r²SCAN+U can choose the wrong magnetic order, or give one to a crystal that really has none."], "caution": "Some of these results are doubtful; see the notes after them.", "values": {"surface_energy_J_per_m2": 0.25, "ionisation_energy_eV": 6.15, "electron_affinity_eV": 5.1, "ionisation_energy_hse06_eV": 7.19, "electron_affinity_hse06_eV": 4.53, "gap_at_face_eV": 0.74, "filled_surface_states_above_valence_top_eV": 0.16, "empty_surface_states_below_conduction_bottom_eV": 0.14, "tensile_surface_stress_averaged_over_directions_N_per_m": 0.0, "outer_atoms_move_out_from_slab_middle_A": {"Rb": -0.42, "F": -0.35}, "moment_within_spheres_of_topmost_atoms_μB": {"Cr": 1.62}, "their_moment_within_spheres_in_the_crystal_μB": {"Cr": 1.62}}, "structure": {"cell": {"a": 8.054, "c": 5.835}, "sites": [["Rb", "2a", 0, 0, 0], ["Rb", "4h", 0.1909, 0.6909, 0.5], ["Cr", "2d", 0, 0.5, 0], ["F", "2b", 0, 0, 0.5], ["F", "4g", 0.1632, 0.6632, 0], ["F", "8k", 0.3891, 0.8891, 0.2222]], "relaxed_in": "r²SCAN+U (U = 1 eV on Cr)", "starting_structure": "a measured one from the Crystallography Open Database", "slab": {"atoms": 66, "thickness_A": 17.1, "surface_cell": {"a": 5.83, "b": 11.39, "gamma": 90.0}}}, "ground_state": {"method": "r²SCAN+U", "program": "dft", "energy_above_hull_meV_per_atom": 2, "magnetic_order": "antiferromagnetic", "kind_of_order_is_decided_in_this_method": false}, "notes_on_the_results": {"notes": ["In HSE06 the crystal and the slab may have their open shells in different states, so its band edges are less sure.", "The remaining notes are on the crystal's structure and ground state.", "The magnetic order is undecided, since the lowest states are too close to rank with confidence."]}, "run_times": {"this_property": ["The learned potential PET-OMat, first guess at the structure, which DFT may not use (22 atoms): 10 s on 4 vCPUs (AMD EPYC).", "The learned potential PET-OMat, screening and relaxations of candidate slabs, 4 runs: from 4.3 min (at most 96 atoms, 1 face) to 15 min (at most 96 atoms, 10 faces) on 16 vCPUs (AMD EPYC), summing to 30 min.", "r²SCAN+U relaxation in a fixed cell, 10 runs (spin-polarised): from 30 s (22 atoms, 40 k-points, 5 steps) to 5.7 min (66 atoms, 4 k-points, cell with vacuum, 10 steps) on 16 vCPUs (AMD EPYC), summing to 20 min.", "r²SCAN+U single point, 2 runs (22 atoms, spin-polarised): 22 s (36 k-points) and 28 s (40 k-points) on 4 vCPUs (AMD EPYC).", "r²SCAN+U single point, 13 runs (spin-polarised): from 13 s (22 atoms, 54 k-points) to 12 min (110 atoms, 9 k-points, cell with vacuum) on 16 vCPUs, summing to 25 min.", "r²SCAN+U single point (110 atoms, 42 k-points, spin-polarised, cell with vacuum): 22 min on 32 vCPUs (AMD EPYC).", "r²SCAN+U single point with band energies, 2 runs (66 atoms, spin-polarised, cell with vacuum): 3.7 min (15 k-points, bands at 22 k-points) and 4.5 min (20 k-points, bands at 29 k-points) on 16 vCPUs (AMD EPYC).", "r²SCAN+U single point with band energies (22 atoms, 36 k-points, bands at 1 k-point, spin-polarised): 24 s on 4 vCPUs (AMD EPYC).", "HSE06 single point with band energies (22 atoms, 36 k-points, bands at 1 k-point, spin-polarised): 39 s on 16 vCPUs (AMD EPYC).", "HSE06 single point, 2 runs (44 atoms, 6 k-points, spin-polarised, cell with vacuum): 84 min to 2.3 h each on 16 vCPUs (AMD EPYC).", "Together these used 93 vCPU-hours.", "These runs were for 3 cuts of its faces together."]}}